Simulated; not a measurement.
{"step": "MoCp(CO)2(NO)* → Mo(cyclo[CCHCHCHCH])(CO)2(NO)* + H*", "covered_by": "NH*, 8 in the cell, or 4.6 a nm²", "abbreviations": {"Cp": "cyclopentadienyl, C5H5"}, "face": "Mo(110)", "about": "Part of a network of reactions for the thermal atomic layer deposition of Mo on itself. The slab was cut from the crystal at rev-vdW-DF2's lattice (a = 3.149 Å), and is 6.7 Å thick, with its lowest 50% of atoms held. In rev-vdW-DF2's tests of this slab with Cl, CO and an adatom, a finer k-mesh than the energies' moved an energy of adsorption by up to 0.03 eV (1.5%), a wider cell (where the site was the same) by 0.02 eV (0.8%), and more held layers by 0.02 eV (0.9%), where the percentages are of those energies' mean size. ", "method": "Plane-wave PAW DFT in our DFT code. rev-vdW-DF2 made the structures and vibrations, from starts that learned potentials proposed, and r²SCAN+rVV10, optB88-vdW and RPBE are single points on those structures. optB88-vdW is close kin to rev-vdW-DF2, so their agreement shows little. RPBE has no dispersion, so it binds large fragments too weakly, to the slab and to each other. A star marks what is adsorbed. Energies are electronic, with no zero-point energy unless they say so. PET-MAD ran with D3 dispersion. The slab is Mo100, with its lowest 50 atoms held, in a cell of 1.75 nm² by 25 Å, with a dipole correction. Its k-mesh is 2×2 shifted for structures and 3×3 for energies, which are extrapolated from a Gaussian smearing of 0.2 eV. Each energy had a search for lower electronic states. rev-vdW-DF2's also tested for a magnet, and the other methods have spin only where it found one. In a bond or a structure the slab's atoms are marked (s) and the layer's (l), and z is from the slab's highest atom under the layer alone. Atoms count as bonded within 1.22 times the sum of their covalent radii plus 0.1 Å, and hollows of different stacking aren't told apart. Wavenumbers are with the slab held still, so by the reduced mass the stretch of a bond to one of its atoms is too low, by up to about half where that atom is much the lighter. The layer is held still too, so the stretch of a heavy atom's bond to one of its light atoms can be several times too low. The layer's copies are spectators, and whatever the equation names is added to them. Every structure has that same count, which stay whole on the slab but are arranged anew, and its energy is taken against the layer alone, as its own search arranged it, which needn't be the lowest way. What is added can squeeze the spectators into the rest of a small cell, which can cost more than on a wide face at this coverage. Only a metal atom that is added, bare or in a complex, may bond to spectators, and not if one of its ligands is their like. Any other bond to one counts as another species, and so as another step. Whether such a layer would form, or last at a process's temperature, isn't tested here. Each reactant and product is at its lowest found, in a cell of its own with the whole layer. But MoCp(CO)2(NO)* was sought by landing the free molecule, so a lower form may lie behind a barrier. A path may pass through such a form, and the values still count from the given one.", "the_layer_alone_in_rev-vdW-DF2": {"copies_by_their_bonds": {"N to 3 Mo": 6, "N to 4 Mo": 2}}, "search": "The learned potential PET-MAD began 18 scans and 40 guesses with the bonds half made, tried tops in 64 further arrangements of the spectators, and refined the lowest. Another search began from a low pose of MoCp(CO)2(NO)* that DFT had relaxed, and DFT also tried pulling that apart. DFT tried only the lowest few paths, and a lower one may exist. Moves between sites, of the spectators too, are taken to be faster than the step.", "known_errors": ["Against 15 barriers of small molecules on Ru, Rh, Ir and NiAl, derived from measurements (three are those of functionals that match molecular beams, one of them RPBE), the mean absolute error was 0.41 eV (46% of the mean size) in rev-vdW-DF2, 0.50 (55%) in r²SCAN+rVV10, 0.35 (39%) in optB88-vdW and 0.16 (18%) in RPBE. On average rev-vdW-DF2 put the 7 from the gas 0.56 eV (77%) too low, the 5 splittings on the surface 0.29 eV (31%) too low and the 3 recombinations 0.28 eV (22%) too high. In rev-vdW-DF2, 29 differences between them of over 0.2 eV (0.87 on average) were 58% off, and 86% had the right sign. So rev-vdW-DF2 missed our pass mark (0.2 eV and 25%, with differences under 50% off and 85% right in sign). RPBE met it. Trends between faces are barely tested. No measured case had a halogen, a precursor or a large ligand, or was on Mo or a silicide.", "In all 26 whole reactions that were checked against tabulated enthalpies (of metal halides, carbonyls and RuO₄), all four methods put the way from the gaseous precursor to the film too far uphill, by a mean 1.6 to 1.9 eV a molecule (47% to 57% of the mean size). Their spread doesn't show this error, and how it's shared among the steps is unknown.", "That check is of clean faces. Among spectators only two values were checked, water's binding among O on Ru and CO's barrier to burning among O on Rh (with 0.44 of a layer, against the measured 0.5), and the mean absolute error was 0.18 eV (20% of the mean size) in rev-vdW-DF2, 0.33 (37%) in r²SCAN+rVV10, 0.18 (21%) in optB88-vdW and 0.27 (30%) in RPBE. These are too few for a pass.", "A lower arrangement may exist. A fragment that is no step's reactant has seldom had such a start.", "Of 161 random states and tops on covered faces, a search twice as long from another seed found one lower by over 0.1 eV for 29 (18%), by 1.12 eV at most, and only a higher one for 25. It found one for 1 of the 2 that had none.", "In 14 random cases with no spin in the narrower cells, VASP's r²SCAN+rVV10 gave the saddles' heights over their two ends within 0.008 eV of this program's on average (1.0% of their mean size), and 0.04 eV at worst."], "outcome": "The top is a saddle that was converged on DFT's forces, with a negative curvature along its mode. DFT relaxations from its two sides gave the structures before and after it. Those could stop at 0.05 eV/Å, so either may be a shelf and no true minimum.", "top_above_the_reactants_eV": {"covered": {"rev-vdW-DF2": 1.19, "r²SCAN+rVV10": 1.35, "optB88-vdW": 1.17, "RPBE": 1.18, "range": "0.18 eV, 15% of their mean size (0.18 eV without RPBE)"}, "clean": {"rev-vdW-DF2": 2.0, "r²SCAN+rVV10": 2.06, "optB88-vdW": 2.04, "RPBE": 2.31}}, "top_above_the_free_molecule_eV": {"covered": {"rev-vdW-DF2": -4.19, "r²SCAN+rVV10": -4.66, "optB88-vdW": -4.03, "RPBE": -1.4, "range": "3.26 eV, 91% of their mean size (0.63 eV without RPBE)", "signs": "agree"}, "clean": {"rev-vdW-DF2": -4.14, "r²SCAN+rVV10": -4.71, "optB88-vdW": -3.92, "RPBE": -1.19}}, "rise_of_the_top_from_the_clean_face_eV": {"rev-vdW-DF2": -0.05, "r²SCAN+rVV10": 0.05, "optB88-vdW": -0.11, "RPBE": -0.2, "range": "0.25 eV, 244% of their mean size (0.16 eV without RPBE)", "signs": "differ"}, "entrance": "PET-MAD pressed the molecule through the layer onto the slab and lifted it off in several ways, and DFT relaxed only the highest point of the lowest one or two, with the height of its centre held and springs that keep its bonds from stretching far, which can raise it. A point whose layer then moved by over 0.8 Å is passed over, so the easiest way in may be lower. It lay 3.7 Å from the slab, and at -0.36 eV against the free molecule in rev-vdW-DF2. So no clear barrier over the gas was seen, but the potential may hide one further in. The layer moved by up to 0.3 Å in that relaxation, so a point further in may lie higher.", "rates": {"about": "By transition-state theory, at kT/h over the highest in free energy of the top and the two sides, with no tunnelling, diffusion or count of equivalent paths. Where two fragments meet, a constant is per site, and is to be multiplied by both coverages. The adsorbate's atoms vibrate harmonically on a rigid slab, with imaginary modes and those under 50 cm⁻¹ raised to that, which understates the entropy of what is loosely bound. They leave out the layer's own vibrations and the entropy of its arrangements. The products apart have no energy here, so no rise to them is counted.", "°C": [200, 300, 400], "forward": {"rev-vdW-DF2_zero_point_change_to_the_top_eV": -0.17, "rev-vdW-DF2_prefactor_over_the_top_at_300_°C_per_s": "1.3e+13", "log10_rate_constant_per_s": {"rev-vdW-DF2": [2.2, 4.2, 5.6], "r²SCAN+rVV10": [0.5, 2.8, 4.4], "optB88-vdW": [2.4, 4.3, 5.7], "RPBE": [2.4, 4.3, 5.7], "range": [1.9, 1.5, 1.3], "range_without_RPBE": [1.9, 1.5, 1.3]}}, "from_the_gas": {"about": "Of an ideal gas that is trapped at every collision, and then either leaves or takes this step, on 15 sites a nm². It assumes a free way to where the path begins, which may be a ready hole in the layer, so the real chance may be orders of magnitude lower.", "collisions_per_site_and_s_at_10_Pa": [5100.0, 4700.0, 4300.0], "log10_chance_per_collision_if_the_way_in_is_free": {"rev-vdW-DF2": [0.0, 0.0, 0.0], "r²SCAN+rVV10": [0.0, 0.0, 0.0], "optB88-vdW": [0.0, 0.0, 0.0], "RPBE": [0.0, 0.0, 0.0], "range": [0.0, 0.0, 0.0], "range_without_RPBE": [0.0, 0.0, 0.0]}}}, "in_rev-vdW-DF2": {"apart": {"MoCp(CO)2(NO)*": "Mo to 4 Mo; C to 3 Mo (×2); O to 2 Mo (×2); N to 3 Mo; O to 1 Mo"}, "along_the_path": {"before": {"eV_against_the_top_on_the_structures_mesh": -0.29, "parting_C2–H3_Å": 1.1, "bonded": "Mo to 4 Mo; C to 3 Mo; O to 2 Mo (×2); N to 3 Mo"}, "top": {"eV_against_the_top_on_the_structures_mesh": 0.0, "parting_C2–H3_Å": 1.45, "bonded": "Mo to 4 Mo; C to 1 Mo; H to 1 Mo; C to 3 Mo; O to 2 Mo (×2); N to 3 Mo"}, "after": {"eV_against_the_top_on_the_structures_mesh": -0.75, "parting_C2–H3_Å": 3.58, "bonded": "Mo to 4 Mo; C to 1 Mo; H to 3 Mo; C to 3 Mo; O to 2 Mo (×2); N to 3 Mo"}}, "at_the_top": {"bonds_to_the_slab_Å": {"Mo1–Mo(s)": [2.64, 3.12, 3.18, 3.35], "C2–Mo(s)": [2.24], "H3–Mo(s)": [1.94], "C12–Mo(s)": [2.06, 2.34, 2.35], "O13–Mo(s)": [2.13, 2.32], "N16–Mo(s)": [2.01, 2.16, 2.56], "O17–Mo(s)": [2.12, 2.3]}, "own_bonds_Å": {"Mo1–C2": 2.28, "Mo1–C4": 2.33, "C2–C4": 1.46, "Mo1–C6": 2.35, "C4–C6": 1.42, "Mo1–C8": 2.35, "C6–C8": 1.45, "Mo1–C10": 2.35, "C2–C10": 1.44, "C8–C10": 1.42, "Mo1–C12": 2.15, "C12–O13": 1.37, "Mo1–C14": 1.99, "C14–O15": 1.16, "Mo1–N16": 2.1, "N16–O17": 1.47}, "bader_charge_e": -2.64, "bader_charges_e": {"Mo1": 1.24, "C2": -0.38, "C4": -0.14, "C6": -0.13, "C8": -0.13, "C10": -0.12, "C12": -0.25, "O13": -1.07, "C14": 0.81, "O15": -1.12, "N16": -0.78, "O17": -0.71}, "work_function_eV": {"the_layer_alone": 3.69, "with_it": 3.68}, "wavenumbers_cm-1": "1002i 54 65 72 97 129 153 168 216 265 289 301 319 325 344 358 381 407 431 441 459 464 474 563 582 619 628 679 720 785 796 815 824 858 873 976 1000 1022 1039 1084 1164 1254 1264 1339 1367 1390 1933 3090 3095 3132 3145", "to_the_nearest_spectators_Å": ["H3–N(l) 2.81", "H11–H(l) 2.87", "O13–N(l) 2.91"], "structure_Å": "Mo1 0.00 0.00 2.27; C2 -1.52 -1.70 2.22; H3 -2.48 -2.38 1.36; C4 -0.38 -2.19 2.98; H5 0.28 -3.00 2.66; C6 -0.22 -1.40 4.14; H7 0.55 -1.51 4.90; C8 -1.30 -0.44 4.17; H9 -1.48 0.29 4.95; C10 -2.11 -0.67 3.04; H11 -2.99 -0.09 2.75; C12 1.93 -0.25 1.36; O13 3.26 -0.15 1.69; C14 1.15 1.19 3.37; O15 1.84 1.84 4.04; N16 -0.96 1.60 1.29; O17 -1.39 2.97 1.61; Mo(s) -1.32 -1.67 -0.02; Mo(s) -2.20 0.84 -0.11; Mo(s) 1.41 -1.68 -0.03; Mo(s) 0.61 1.03 -0.08; Mo(s) 3.28 1.02 -0.09; Mo(s) 4.24 -1.46 0.04; Mo(s) -0.25 3.67 -0.03; Mo(s) -2.97 3.45 0.01; N(l) -1.82 -5.11 1.19; H(l) -5.77 -0.38 2.08; N(l) 3.28 -3.00 1.08"}}, "doubts": ["Some of these results are doubtful; see the notes after them."], "notes_on_the_results": {"doubts": ["In rev-vdW-DF2 4 of 6 starts of MoCp(CO)2(NO)* didn't stay as they were. The lowest of those became MoCpN(CO)2* + O*, 3.67 eV below the given state, which may be short-lived.", "In rev-vdW-DF2 2 of 4 starts of MoCp(CO)2(NO)* on the clean face didn't stay as they were. The lowest of those became MoCpN(CO)2* + O*, 3.82 eV below the given state, which may be short-lived.", "On PET-MAD 39 of 112 starts of MoCp(CO)2(NO)* on the clean face broke up, so it may split as it lands. Its state is only the lowest that stayed whole."]}, "run_times": ["a search for a fragment's layers with the learned potential PET-MAD (158 atoms): 1,638 s on 16 vCPUs (AMD EPYC).", "anneals by molecular dynamics, and relaxations with a learned potential, and not DFT (116 atoms): 90 s on one shared H100.", "relaxations with a learned potential, and not DFT (116 atoms): 1 s on one shared H100.", "rev-vdW-DF2 relaxation of a slab in our DFT code, 4 runs (116 atoms): 128 to 155 s each on 16 vCPUs (AMD EPYC).", "rev-vdW-DF2 single point on a slab in our DFT code, with a search for lower electronic states, 3 runs (116 atoms): 83 to 622 s each on 16 vCPUs (AMD EPYC).", "a search for a fragment's poses with the learned potential PET-MAD (117 atoms): 1,291 s on 16 vCPUs (AMD EPYC).", "a search for a step's saddles with the learned potential PET-MAD, 3 runs (117 to 133 atoms): 2,577 to 4,119 s each on 16 vCPUs (AMD EPYC, Intel Xeon).", "a search for a fragment's poses among spectators with the learned potential PET-MAD (133 atoms): 2,308 s on 16 vCPUs (AMD EPYC).", "rev-vdW-DF2 search for a saddle and its ends in our DFT code, with the learned potential PET-MAD choosing the steps, 3 runs (133 atoms): 3,930 to 14,185 s each on 16 vCPUs (AMD EPYC, Intel Xeon).", "r²SCAN+rVV10 single point on a slab in our DFT code, with a search for lower electronic states, 2 runs (116 to 133 atoms): 386 to 698 s each on 16 vCPUs (AMD EPYC, Intel Xeon).", "optB88-vdW single point on a slab in our DFT code, with a search for lower electronic states, 2 runs (116 to 133 atoms): 137 to 183 s each on 16 vCPUs (AMD EPYC, Intel Xeon).", "RPBE single point on a slab in our DFT code, with a search for lower electronic states, 2 runs (116 to 133 atoms): 105 to 310 s each on 16 vCPUs (AMD EPYC, Intel Xeon).", "a run of our DFT code that needed more memory (133 atoms): 406 s on 16 vCPUs (AMD EPYC).", "rev-vdW-DF2 single point on a slab in our DFT code, with a search for lower electronic states (133 atoms): 537 s on 32 vCPUs (Intel Xeon).", "rev-vdW-DF2 force constants of an adsorbate by finite differences in our DFT code, 3 runs (133 atoms): 1,226 to 2,805 s each on 16 vCPUs (AMD EPYC)."]}